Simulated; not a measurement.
{"title": "On α-AlF₃(01-12) at its fivefold site, NbCl₅ hands one Cl to one Al atom, and leaves with one of the surface's halogen atoms", "sort": "barrier of a ligand exchange", "process": "A model of a step in thermal atomic layer etching. Materials and reagents are varied systematically, so this pair needn't be a known or workable etch.", "equation": "F* + NbCl₅ → Cl* + NbFCl₄", "notation": "A star marks what is bound to the surface. Each gas is the one written molecule, though some would condense or form dimers, as those of Al and Ga do strongly.", "surface": "α-AlF₃(01-12) at its fivefold site. The reacting atom is one of the top Al atoms, chosen for its low coordination. It starts with 5 F as neighbours, of which no F is terminal. Only paths that hand the ligand to that atom were searched.", "series": [{"series": "On fluorides and fluorinated surfaces, NbCl₅ hands one Cl to a metal atom, and leaves with one of the surface's halogen atoms", "what_changes": "the surface", "here": "α-AlF₃(01-12) at its fivefold site"}, {"series": "On surfaces of AlF₃, NbCl₅ hands one Cl to a metal atom, and leaves with one of the surface's halogen atoms", "what_changes": "the face or the site", "here": "α-AlF₃(01-12) at its fivefold site"}, {"series": "On the fivefold site of the (01-12) face of a trifluoride of corner-sharing octahedra, NbCl₅ hands one Cl to a metal atom, and leaves with one of the surface's halogen atoms", "what_changes": "the compound", "here": "AlF₃"}, {"series": "On α-AlF₃(01-12) at its fivefold site, a reagent hands one Cl to one Al atom, and leaves with one of the surface's halogen atoms", "what_changes": "the reagent", "here": "NbCl₅"}], "method": {"slab": "The slab was cut from the crystal, at r²SCAN+rVV10's lattice, as a stoichiometric and nonpolar one whose ending the learned potential PET-MAD chose. Both its sides were relaxed in r²SCAN+rVV10 before its lowest atoms were held. For this record DFT relaxed all but the 56 held atoms of the slab's 192 (Al₄₈F₁₄₄), in a periodic cell of 13.87 by 13.87 Å at 88° (1.92 nm²) that is 27.5 Å high.", "dft": "Plane-wave PAW DFT, with a cutoff of 570 eV (around which the plane waves fade out), the Γ point alone, Gaussian smearing of 0.02 eV and a dipole correction. Each gas is one molecule in a box, at the same cutoff. Structures were converged on r²SCAN+rVV10's own forces, to 0.03 eV/Å unless a doubt says otherwise, by our optimiser, in which a learned potential only chooses the next point. Each energy is then a single point with a search for lower electronic states, magnetic ones included. The values in HSE06-D3(BJ), rev-vdW-DF2, RPBE and ωB97M-V are such single points on r²SCAN+rVV10's structures, and not those methods' own minima or saddles. RPBE has no dispersion term, so can put a state that dispersion binds, as it does a large adsorbed molecule, far too high.", "search": "Paths were searched with the potential PET-MAD (PET-MAD-S 1.6, learned from r²SCAN without spin), with D3(BJ) added. From 80 choices of reacting atoms it relaxed 201 poses with the bonds half made, tried to climb from 40 of them to saddles, and drove the bonds from 20 other starts, and found 22 paths, repeats included. The choices were of these sorts: Nb goes to a terminal F that isn't bonded to that Al atom; Nb goes to a bridging F of the same Al atom; Nb goes to a bridging F that isn't bonded to that Al atom. 4 of the lowest paths were then tried in DFT. The record gives one that runs downhill from the gas if there is one, and otherwise the lowest, preferring those without side reactions. A lower path, or another reaction altogether, may exist. Any barrier between the gas and the path's start wasn't searched for in DFT. Where a path's products lie above its saddle, it was ranked mostly by their energy in the potential. The potential also searched for deeper bound states, from about 30 starts in which the ligand had already passed.", "zero_point_terms": "They are harmonic, from the vibrations of 14 atoms at and around the reacting bonds, with all the others held.", "warnings": "The optimiser's points go through the program's interface for dynamics, which can warn of a trajectory's energy whenever the search jumps to an unrelated structure. A real change of electronic state at a given structure shows against its single point, and is then listed as a doubt."}, "known_errors": ["This sort missed our check against the temperatures at which chlorosilanes begin to exchange Cl for F on fluoride powders, which tests only an order. Over 14 cases, the path's highest point over the free reagent in r²SCAN+rVV10 put 16 of 22 like pairs (73%) in the measured order, where the mark was 75% and chance gives 50%. No other reagent or sort of surface was tested. Si(CH₃)₄, which doesn't react, lay above SiCl₄ on 5 of the 5 fluorides that have both values, where the mark was 5 of 6. No single step's measured barrier was found.", "A search with twice the effort and another seed led DFT to a highest saddle or a product over 0.1 eV lower in 8 of 28 repeated cases (by up to 1.19 eV), and to another sort of outcome in 3. On bare oxides alone, it found a lower one in 4 of 7. A finer k-mesh changed 14 cases' energies by 0.003 eV on average (0.4% of their mean size), and by at most 0.01.", "Molecules and crystals passed our check of the changes between like cases, against measured or tabulated enthalpies, which include the vibrations that these energies lack. r²SCAN+rVV10's mean errors, with their shares of the enthalpies' mean size, were 0.17 eV (5%) for 19 sublimations of halides, 0.10 eV (9%) for 13 gaseous dimers and adducts, 0.31 eV (33%) for 9 gas reactions that each exchange two to four F for Cl (half of it from InF₃ alone) and 0.33 eV (35%) for 4 reactions that form gaseous acetylacetonates. In the first two groups its values mostly lie above the enthalpies. On r²SCAN+rVV10's structures the four shares were 4, 8, 50 and 52% in HSE06-D3(BJ); 11, 10, 39 and 46% in rev-vdW-DF2; 43, 42, 41 and 53% in RPBE; 4, 5, 35 and 24% in ωB97M-V.", "Energies are electronic ones, extrapolated to no smearing, with no zero-point, thermal or entropy terms and no spin–orbit coupling. They hold for this slab and coverage, and the slab's size wasn't varied for this case."], "doubts": ["Some of these results are doubtful; see the notes after them."], "reacting_bonds": {"site_and_mechanism": "Nb goes to a terminal F that isn't bonded to that Al atom", "bonds_to_form": ["Cl194–Al16", "Nb193–F178"], "bonds_to_break": ["Nb193–Cl194"]}, "outcome": "No saddle was found on this path. The atoms were dragged into the product's bonding, and fell out of it when they were let go. So as far as it was followed, this path needs only the rise to the products apart. The rest of the way to the gas wasn't calculated. Off this path, a larger rise is the leaving molecule's desorption (with any later settling of the surface), after the exchange, from the most strongly bound state that a separate search found.", "values": [{"quantity": "rise with no saddle", "definition": "The energy of the products apart less that of the path's start. r²SCAN+rVV10 found no saddle on the way. The other methods didn't test for one.", "eV": {"HSE06-D3(BJ)": 1.79, "rev-vdW-DF2": 1.54, "RPBE": 0.39, "ωB97M-V": 1.78}, "zero_point_term_to_add_eV": {"r²SCAN+rVV10": -0.04}}, {"quantity": "adsorption energy", "definition": "The energy of the path's start less that of the reactants apart. It's negative where the gas binds. That state is a chemically bound adduct, with Nb193–F178 formed. Only places near the reacting sites were searched.", "eV": {"r²SCAN+rVV10": -1.75, "HSE06-D3(BJ)": -1.68, "rev-vdW-DF2": -1.42, "RPBE": -0.23, "ωB97M-V": -1.75}, "agreement": "The slab's 4 methods with dispersion agree on the sign, and span 0.33 eV, or 19% of r²SCAN+rVV10's value. RPBE, without dispersion, has the same sign as r²SCAN+rVV10.", "zero_point_term_to_add_eV": {"r²SCAN+rVV10": 0.03}}, {"quantity": "reaction energy", "definition": "The energy of the products apart less that of the reactants apart. It's negative where the step releases energy. The surface after was relaxed from this path's end, and may not be in its lowest form.", "eV": {"r²SCAN+rVV10": 0.11, "HSE06-D3(BJ)": 0.11, "rev-vdW-DF2": 0.13, "RPBE": 0.16, "ωB97M-V": 0.03}, "agreement": "The slab's 4 methods with dispersion agree on the sign, and span 0.10 eV, or 91% of r²SCAN+rVV10's value. RPBE, without dispersion, has the same sign as r²SCAN+rVV10.", "zero_point_term_to_add_eV": {"r²SCAN+rVV10": -0.01}}, {"quantity": "energy of the deepest bound state that a separate search found", "definition": "From the reactants apart. The potential proposed it, and DFT relaxed it. The way into it wasn't calculated. In it the exchange is done, and the molecule that is to leave is still adsorbed. It has the bonds Al18–Cl194 2.14, Al34–F178 1.80, F178–Nb193 2.12, F181–Nb193 2.17, Nb193–Cl195 2.30, Nb193–Cl196 2.30, Nb193–Cl197 2.26 and Nb193–Cl198 2.24 Å.", "eV": {"r²SCAN+rVV10": -2.12, "HSE06-D3(BJ)": -1.97, "rev-vdW-DF2": -1.7, "RPBE": -0.41, "ωB97M-V": -2.14}, "agreement": "The slab's 4 methods with dispersion agree on the sign, and span 0.44 eV, or 21% of r²SCAN+rVV10's value. RPBE, without dispersion, has the same sign as r²SCAN+rVV10."}, {"quantity": "rise from that state", "definition": "The energy of the leaving gas and the surface after the step, less that state's. It is the leaving molecule's desorption (with any later settling of the surface), after the exchange, from the most strongly bound state that a separate search found. It matters only if the molecule reaches that state. The other values count from the path's own states.", "eV": {"r²SCAN+rVV10": 2.23, "HSE06-D3(BJ)": 2.07, "rev-vdW-DF2": 1.83, "RPBE": 0.57, "ωB97M-V": 2.17}, "agreement": "The slab's 4 methods with dispersion span 0.40 eV, or 18% of r²SCAN+rVV10's value."}], "notes": ["Once the gas had left, the ligand moved to another atom, from Al16 to Al18.", "DFT also converged a saddle of a proposed path, at -1.10 eV from the reactants apart, which isn't on the path that is given."], "states": {"about": "All of these are r²SCAN+rVV10's, unless a key names another method. An atom's number is its place in the cell, and a bonded neighbour is any atom within about 1.3 times the sum of the covalent radii, which at a saddle can be a mere contact. Energies count from the surface before the step, with any arriving gas far away. A slab's gap and edges are those of the whole thin slab at its k-points, surface states and underside included, so they aren't the material's own. Where a molecule has no bound empty level, its LUMO is a state of its box. The dipole is the whole cell's, and is positive where its positive end is on top.", "in_order": [{"state": "the surface before the step", "is": "a minimum", "bonded_neighbours_Å": {"Al16": "F102 1.73, F103 1.75, F101 1.76, F100 1.76, F104 1.76", "F178": "Al18 1.66"}, "bader_charges_e": {"Al16": 2.66, "F178": -0.87}, "gap_eV": {"r²SCAN+rVV10": 6.76, "HSE06-D3(BJ)": 8.19}, "band_edges_from_the_vacuum_eV": {"r²SCAN+rVV10": {"highest_filled": -10.18, "lowest_empty": -3.42}, "HSE06-D3(BJ)": {"highest_filled": -11.36, "lowest_empty": -3.17}}, "dipole_e_Å": 0.0}, {"state": "the arriving gas", "is": "a molecule of NbCl₅", "lengths_Å": {"Nb193–Cl194": 2.32}, "bonded_neighbours_Å": {"Nb193": "Cl197 2.27, Cl196 2.27, Cl198 2.27, Cl195 2.32, Cl194 2.32", "Cl194": "Nb193 2.32"}, "bader_charges_e": {"Nb193": 2.41, "Cl194": -0.51}, "homo_lumo_gap_eV": {"r²SCAN+rVV10": 3.18, "HSE06-D3(BJ)": 4.05}}, {"state": "the path's start", "is": "a minimum", "energy_eV": -1.75, "lengths_Å": {"Cl194–Al16": 2.33, "Nb193–F178": 2.14, "Nb193–Cl194": 2.56}, "bonded_neighbours_Å": {"Al16": "F101 1.78, F103 1.78, F100 1.79, F104 1.82, F102 1.82, Cl194 2.33", "F178": "Al18 1.75, Nb193 2.14", "Nb193": "F178 2.14, Cl197 2.24, Cl195 2.27, Cl196 2.31, Cl198 2.32, Cl194 2.56", "Cl194": "Al16 2.33, Nb193 2.56"}, "bader_charges_e": {"Al16": 2.64, "F178": -0.84, "Nb193": 2.51, "Cl194": -0.69, "sum over the atoms from the gas": 0.02}, "gap_eV": {"r²SCAN+rVV10": 2.89, "HSE06-D3(BJ)": 3.81}, "dipole_e_Å": 0.64}, {"state": "the path's end", "is": "no minimum, but the point to which the atoms were dragged", "energy_eV": -1.35, "lengths_Å": {"Cl194–Al16": 2.23, "Nb193–F178": 2.09, "Nb193–Cl194": 3.18}}, {"state": "the surface after the step", "is": "a minimum", "lengths_Å": {"Cl194–Al16": 3.8}, "bonded_neighbours_Å": {"Al16": "F102 1.73, F103 1.75, F100 1.76, F101 1.76, F104 1.77", "Cl194": "Al18 2.14"}, "bader_charges_e": {"Al16": 2.66, "Cl194": -0.81}, "gap_eV": {"r²SCAN+rVV10": 5.26, "HSE06-D3(BJ)": 6.19}, "band_edges_from_the_vacuum_eV": {"r²SCAN+rVV10": {"highest_filled": -8.7, "lowest_empty": -3.43}, "HSE06-D3(BJ)": {"highest_filled": -9.37, "lowest_empty": -3.18}}, "dipole_e_Å": -0.01, "other_bonds_since_the_reactants": "Al18–Cl194 formed"}, {"state": "the leaving gas", "is": "a molecule of NbCl₄F", "lengths_Å": {"Nb193–F178": 1.87}, "bonded_neighbours_Å": {"F178": "Nb193 1.87", "Nb193": "F178 1.87, Cl195 2.27, Cl198 2.27, Cl196 2.27, Cl197 2.32"}, "bader_charges_e": {"F178": -0.61, "Nb193": 2.54}, "homo_lumo_gap_eV": {"r²SCAN+rVV10": 3.63, "HSE06-D3(BJ)": 4.54}}]}, "structures": {"about": "Positions in Å of the reacting groups and the atoms that hold them, with the vacuum along +z. The minima and saddles are r²SCAN+rVV10's. The slab is periodic in its plane, so two bonded atoms may be printed a cell apart.", "the path's start": "Al16 10.96 3.84 14.76; Al18 10.85 0.35 14.83; F100 12.70 4.09 14.42; F101 10.74 5.58 15.05; F102 10.59 4.10 12.99; F103 9.22 3.52 15.04; F104 11.19 2.06 14.45; F178 10.66 0.65 16.54; Nb193 10.89 1.54 18.48; Cl194 11.35 3.60 17.05; Cl195 10.47 -0.49 19.40; Cl196 8.66 2.00 18.12; Cl197 11.16 2.77 20.33; Cl198 13.12 1.06 18.10", "the surface after the step": "Al16 10.92 3.88 14.53; Al18 10.81 0.40 14.91; F100 12.66 4.08 14.44; F101 10.80 5.52 15.14; F102 10.52 4.21 12.88; F103 9.29 3.56 15.09; F104 11.19 2.13 14.37; Cl194 10.44 0.97 16.94", "the deeper bound state": "Al16 10.91 3.89 14.51; Al18 10.81 0.41 14.91; Al34 4.03 3.81 14.75; F100 12.64 4.11 14.36; F101 10.79 5.53 15.13; F102 10.50 4.21 12.86; F103 9.29 3.56 15.08; F104 11.21 2.14 14.40; F178 4.38 3.36 16.46; F181 3.80 0.75 16.55; Nb193 4.18 2.14 18.19; Cl194 10.40 0.92 16.95; Cl195 6.35 1.46 17.83; Cl196 1.92 2.45 17.94; Cl197 3.87 0.57 19.79; Cl198 4.62 3.93 19.45"}, "notes_on_the_results": {"doubts": ["The path was followed only to where the leaving halogen is still bonded to the surface, so a saddle may follow, and the rise may be larger."]}, "run_times": ["search for a molecule's low forms with the learned potential OrbMol-v2, 2 runs (6 atoms): 14 to 24 s each on 8 vCPUs (AMD EPYC, Intel Xeon).", "search for the step's paths with the learned potential PET-MAD and D3(BJ) (198 atoms): 6,879 s on 16 vCPUs (AMD EPYC).", "r²SCAN+rVV10 relaxation, with the learned potential PET-MAD choosing the steps, 13 runs (192 to 198 atoms): 61 to 728 s each on 16 vCPUs (AMD EPYC, Intel Xeon).", "r²SCAN+rVV10 single point, with a search for lower electronic states, 15 runs (192 to 198 atoms): 75 to 297 s each on 16 vCPUs (AMD EPYC, AMD EPYC 9755, Intel Xeon).", "r²SCAN+rVV10 relaxation of a molecule in the DFT code, with the learned potential PET-MAD choosing the steps, 3 runs (6 atoms): 43 to 131 s each on 8 vCPUs (AMD EPYC, Intel Xeon).", "r²SCAN+rVV10 single point of a molecule in the DFT code, with a search for lower electronic states, 6 runs (6 atoms): 46 to 87 s each on 8 vCPUs (AMD EPYC, AMD EPYC 9755).", "r²SCAN+rVV10 search for saddles and their ends in the DFT code, with the learned potential PET-MAD choosing the steps (198 atoms): 1,977 s on 16 vCPUs (AMD EPYC).", "rev-vdW-DF2 single point of a molecule in the DFT code, with a search for lower electronic states, 4 runs (6 atoms): 31 to 49 s each on 8 vCPUs (AMD EPYC, AMD EPYC 9755, Intel Xeon).", "RPBE single point of a molecule in the DFT code, with a search for lower electronic states, 4 runs (6 atoms): 21 to 35 s each on 8 vCPUs (AMD EPYC, Intel Xeon).", "HSE06-D3(BJ) single point of a molecule in the DFT code, with a search for lower electronic states, 2 runs (6 atoms): 22 to 82 s each on 8 vCPUs (AMD EPYC, Intel Xeon).", "ωB97M-V single point of a molecule in the DFT code, with a search for lower electronic states, 2 runs (6 atoms): 92 to 125 s each on 8 vCPUs (AMD EPYC 9755, Intel Xeon).", "rev-vdW-DF2 single point, with a search for lower electronic states, 4 runs (192 to 198 atoms): 48 to 115 s each on 16 vCPUs (AMD EPYC).", "RPBE single point, with a search for lower electronic states, 4 runs (192 to 198 atoms): 39 to 120 s each on 16 vCPUs (AMD EPYC, Intel Xeon).", "HSE06-D3(BJ) single point, with a search for lower electronic states, 2 runs (192 to 198 atoms): 21 s each on one H100.", "ωB97M-V single point, with a search for lower electronic states, 3 runs (192 atoms): 36 to 45 s each on one H200.", "rev-vdW-DF2 single points on 2 structures in the DFT code, with a search for lower electronic states (198 atoms): 299 s on 16 vCPUs (AMD EPYC 9755).", "RPBE single points on 2 structures in the DFT code, with a search for lower electronic states (198 atoms): 244 s on 16 vCPUs (Intel Xeon Platinum 8488C).", "HSE06-D3(BJ) single points on 2 structures in the DFT code, with a search for lower electronic states (198 atoms): 36 s on one H100.", "ωB97M-V single points on 2 structures in the DFT code, with a search for lower electronic states (198 atoms): 85 s on one H100.", "r²SCAN+rVV10 force constants by finite differences in the DFT code, 3 runs (192 to 198 atoms): 507 to 2,445 s each on 16 vCPUs (AMD EPYC, AMD EPYC 9755, Intel Xeon).", "r²SCAN+rVV10 force constants by finite differences in the DFT code, 2 runs (6 atoms): 137 to 230 s each on 8 vCPUs (AMD EPYC, AMD EPYC 9755).", "search for bound states with the learned potential PET-MAD and D3(BJ) (198 atoms): 446 s on 16 vCPUs (AMD EPYC).", "ωB97M-V single point, with a search for lower electronic states (198 atoms): 46 s on one H100.", "HSE06-D3(BJ) single point, with a search for lower electronic states, 2 runs (192 atoms): 16 to 17 s each on one H200.", "search for low forms with the learned potential PET-MAD and D3(BJ) (192 atoms): 3,221 s on 16 vCPUs (AMD EPYC).", "r²SCAN+rVV10 relaxation of a molecule in the DFT code, with the learned potential OrbMol-v2 choosing the steps, 3 runs (6 atoms): 25 to 32 s each on 16 vCPUs (AMD EPYC).", "HSE06-D3(BJ) single point of a molecule in the DFT code, with a search for lower electronic states, 2 runs (6 atoms): 12 to 18 s each on one H200.", "ωB97M-V single point of a molecule in the DFT code, with a search for lower electronic states, 2 runs (6 atoms): 17 to 22 s each on one H200."]}